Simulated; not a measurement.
{"formula": "RbPbRhCl6", "space_group": "P312", "property": "orbital make-up of the electronic states", "method": {"name": "r²SCAN+rVV10, with Löwdin's projections of the states", "program": "our DFT code", "known_error": "In our tests on 61 crystals, our DFT code and VASP agreed within 0.05 eV on a centre and 1 point on a share nine times in ten, but another choice of orbitals often changes a share by 10 to 60% of itself, and typically moves a centre by 0.1 eV, or by 0.3 for an early metal's d and 0.7 for a metal's p."}, "notes": ["Our DFT code projects the states on free atoms' orbitals, made orthogonal by Löwdin's method, and our own script averages over energy, so counts and shares are approximate.", "A shell's centre is the mean energy of the middle 80% of its filled states, over all its element's atoms, and its marks are the means around their 10% and 90% points. Its count includes its share of the bonds, so a formally empty shell has one too.", "Energies are from the valence-band top, and states are counted down to −12 eV, or −17 for Rb 4p, Pb 6s, Pb 6p and Cl 3p. A shell may have gaps between its marks, so its centre is a mean and needn't be a level. Weight in a distant band can pull a mark far out, and the centre too.", "The shares of the highest filled and the lowest empty state are means over any states that are degenerate with them. Those within 0.3 eV can differ, since a flatter band nearby can outweigh that state.", "The rest of the states lies in shells that aren't named, such as most elements' outer s, or in no orbital, as between the atoms. Most metals' empty p shells aren't projected on, so their neighbours' counts and shares take in part of that weight.", "These states are calculated without spin–orbit coupling, which would split Pb 6p and Rb 4p.", "The remaining notes are on the crystal's structure and ground state.", "In our tests on compounds of Rh, Ir, Pd, Pt or Au with oxygen or a halogen, the gap in r²SCAN+rVV10 was typically 30 to 50% narrower than HSE06's, which may itself be too wide."], "structure": {"cell": {"a": 6.936, "c": 6.703}, "sites": [["Rb", "1a", 0, 0, 0], ["Pb", "1d", "1/3", "2/3", 0.5], ["Rh", "1f", "2/3", "1/3", 0.5], ["Cl", "6l", 0.395, 0.0575, 0.7081]], "relaxed_in": "r²SCAN+rVV10", "starting_structure": "a calculated one from the Alexandria database"}, "values": {"filled_shells": {"Rb 4p": {"electrons_per_atom": 6.0, "centre_eV": -9.74, "lower_mark_eV": -9.8, "upper_mark_eV": -9.7}, "Pb 6s": {"electrons_per_atom": 2.0, "centre_eV": -6.5, "lower_mark_eV": -7.9, "upper_mark_eV": -0.8}, "Pb 6p": {"electrons_per_atom": 1.2, "centre_eV": null, "lower_mark_eV": null, "upper_mark_eV": -1.7}, "Rh 4d": {"electrons_per_atom": 7.6, "centre_eV": -2.31, "lower_mark_eV": -4.5, "upper_mark_eV": -0.3}, "Cl 3p": {"electrons_per_atom": 5.4, "centre_eV": -2.68, "lower_mark_eV": -4.5, "upper_mark_eV": -1.1}}, "shares_within_0.3_eV_of_the_valence_band_top_percent": {"Cl 3p": 48, "Rh 4d": 42, "Pb 6s": 8, "the rest": 1}, "shares_within_0.3_eV_of_the_conduction_band_bottom_percent": {"Rh 4d": 50, "Cl 3p": 39, "Pb 6p": 3, "the rest": 7}, "shares_of_the_highest_filled_state_percent": {"Cl 3p": 50, "Rh 4d": 40, "Pb 6s": 9, "the rest": 1}, "shares_of_the_lowest_empty_state_percent": {"Rh 4d": 49, "Cl 3p": 34, "Pb 6p": 7, "the rest": 10}}, "ground_state": {"method": "r²SCAN+rVV10", "program": "our DFT code", "energy_above_hull_meV_per_atom": 88, "magnetic_order": "none"}, "notes_on_the_results": {"notes": ["Part of Pb 6p lies far down, among the s bands, which pull its lower mark down to −15.0 eV, and can pull its centre too, which comes out at −4.92 eV, so neither is given as a value.", "The highest energy at which Rb 4p holds most of the states is −9.68 eV, and the next band begins 2.20 eV above that."]}, "run_times": {"this_property": ["Our DFT code, r²SCAN+rVV10 single point with density of states (9 atoms, 4×4×4 k-mesh, 9×9×9 k-mesh for the density of states): 34 s on 16 vCPUs (Intel Xeon)."]}}